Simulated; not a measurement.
{"formula": "NiN2S2", "space_group": "C2/m", "property": "band gap", "method": {"name": "HSE06, without phonons or spin–orbit coupling, but for the values that name the coupling", "program": "dft", "known_error": "In our tests on eight compounds of Cr, Fe, Co or Ni without moments, HSE06's gap was always wider than the measured one, by 0.5 to 2.3 eV, about as much as it lay above plain r²SCAN's."}, "notes": ["HSE06's band edges were sought on its k-mesh, at points where the ground state's bands lie at or near their edges, and where its own levels pointed to a narrower gap. So a place that symmetry doesn't fix is usually taken from those bands, and is only rough.", "Coordinates of k are in the reciprocal axes of the conventional cell."], "caution": "The crystal's structure or ground state is in some doubt; see the notes after the results.", "values": {"band_gap_eV": 1.1, "gap_type": "indirect", "valence_top_at": "Γ", "conduction_bottom_at": "near k = (0.75, 0.25, −0.13)", "least_direct_gap_eV": 1.56, "least_direct_gap_at": "near k = (0.42, 0, −0.2)", "band_gap_with_spin_orbit_eV": 1.07}, "structure": {"cell": {"a": 5.747, "b": 3.312, "c": 9.557, "beta": 82.75}, "sites": [["Ni", "2a", 0, 0, 0], ["N", "4i", 0.5494, 0, 0.4472], ["S", "4i", 0.3071, 0, 0.1243]], "relaxed_in": "r²SCAN+rVV10", "starting_structure": "a calculated one from the Alexandria database"}, "ground_state": {"method": "r²SCAN+rVV10", "program": "dft", "energy_above_hull_meV_per_atom": 96, "band_gap_eV": 0.65, "magnetic_order": "none"}, "notes_on_the_results": {"notes": ["The gap with spin–orbit coupling is HSE06's, less the 0.03 eV that the coupling takes from the gap in r²SCAN on this structure.", "The remaining notes are on the crystal's structure and ground state.", "The crystal's relaxation moved far from the starting structure."]}, "run_times": {"this_property": ["HSE06 single point with band energies (5 atoms, 192 k-points, bands at 9 k-points): 10 s on 16 vCPUs (AMD EPYC).", "HSE06 single point (5 atoms, 192 k-points): 11 s on 16 vCPUs (AMD EPYC).", "r²SCAN single point, 2 runs (5 atoms): 5 s (98 k-points) and 10 s (484 k-points) on 4 vCPUs (AMD EPYC).", "r²SCAN single point with band energies, 3 runs (5 atoms, 288 k-points): from 6 s (bands at 15 k-points) to 11 s (bands at 366 k-points) on 4 vCPUs (AMD EPYC), summing to 25 s.", "r²SCAN+SOC single point with band energies (5 atoms, 192 k-points, with a search for the band edges over many further k-points): 7 s on 16 vCPUs (AMD EPYC).", "Together these used 10 vCPU-minutes.", "Of these, the runs added for a study of the band edges with spin–orbit coupling (methods run: r²SCAN, r²SCAN+SOC) used 4.5 vCPU-minutes.", "A calculation may also rest on runs that weren't added for it."]}}